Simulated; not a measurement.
{"formula": "Ta5Nb5Rh2", "space_group": "C2/m", "property": "Bader charges", "method": {"name": "r²SCAN, with Bader's analysis of the density", "program": "our DFT code", "known_error": "In our tests on over 100 crystals, our DFT code's and VASP's mean charges of an element differed by 0.01 e in the median, and by about 0.3 e at most, in perchlorates, where our DFT code's match a calculation with all the electrons."}, "notes": ["Sites are numbered by element in the order of the structure's list, and are given only where an element's atoms differ by 0.05 e or more.", "A Bader charge is not an oxidation state: in a salt it's usually smaller, and in an alloy it also counts how the atoms share the space.", "Our own script averages the atoms' charges, and gives any maximum of the density on a bond between two like atoms of a non-metal or metalloid to those atoms.", "Electrons between the atoms, as in an electride, count as an atom's unless the density has a maximum there.", "The values leave out spin–orbit coupling."], "values": {"mean_charges_e": {"Ta": 0.15, "Nb": 0.4, "Rh": -1.36}, "charges_of_unlike_sites_e": {"Ta1": 0.06, "Ta2": 0.38, "Ta3": -0.04, "Nb1": 0.14, "Nb2": 0.52, "Nb3": 0.4}, "mean_basin_volumes_Å3": {"Ta": 17.4, "Nb": 16.0, "Rh": 19.9}}, "structure": {"cell": {"a": 13.804, "b": 4.6, "c": 7.984, "beta": 125.34}, "sites": [["Ta", "2a", 0, 0, 0], ["Ta", "4i", 0.0858, 0, 0.4205], ["Ta", "4i", 0.1661, 0, 0.8376], ["Nb", "2d", 0, 0.5, 0.5], ["Nb", "4i", 0.2497, 0, 0.2574], ["Nb", "4i", 0.4177, 0, 0.0873], ["Rh", "4i", 0.3337, 0, 0.6689]], "relaxed_in": "r²SCAN", "starting_structure": "a calculated one from the Alexandria database"}, "ground_state": {"method": "r²SCAN", "program": "our DFT code", "energy_above_hull_meV_per_atom": 50, "magnetic_order": "none"}, "run_times": {"this_property": ["Our DFT code, r²SCAN single point with Bader charges (12 atoms, 480 k-points): 22 s on 16 vCPUs (AMD EPYC)."]}}